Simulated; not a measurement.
{"formula": "Ni2RhIr3", "space_group": "C2/c", "property": "plasma frequency and Fermi velocity", "method": {"name": "r²SCAN", "program": "The DFT code and BoltzTraP2 26.3.1", "known_error": "In our tests on 28 metals, its plasma frequencies missed the measured ones by 13% in the median and were mostly too high, most of all in the magnets Fe and FeSn, at 1.7 and 2.6 times the measured."}, "notes": ["BoltzTraP2 interpolated the bands from 7408 irreducible k-points. The sums over the Fermi surface are at 300 K, without spin–orbit coupling. The plasma frequency is Drude's, unscreened. All electrons are taken to have one mean free path λ, which isn't calculated. Correlations that make electrons heavier are left out.", "These are the figures of the magnetic order that is given, and can change much with that order."], "caution": "The crystal's structure or ground state is in some doubt; see the notes after the results.", "values": {"plasma_frequency_eV": 4.25, "rms_fermi_velocity_1e5_m_per_s": 2.89, "resistivity_times_mean_free_path_1e-16_ohm_m2": 8.83, "lowest_plasma_frequency_eV": 3.3, "highest_plasma_frequency_eV": 5.27, "resistivity_times_mean_free_path_along_best_axis_1e-16_ohm_m2": 5.98, "resistivity_times_mean_free_path_along_worst_axis_1e-16_ohm_m2": 13.6, "spin_polarisation_of_current_percent": -15}, "structure": {"cell": {"a": 12.927, "b": 5.25, "c": 4.599, "beta": 90.38}, "sites": [["Ni", "8f", 0.1685, 0.1233, 0.0844], ["Rh", "4e", 0, 0.8754, 0.25], ["Ir", "4e", 0, 0.3709, 0.25], ["Ir", "8f", 0.1692, 0.3768, 0.5826]], "relaxed_in": "r²SCAN", "starting_structure": "a calculated one from the Alexandria database"}, "ground_state": {"method": "r²SCAN", "program": "dft", "energy_above_hull_meV_per_atom": 37, "magnetic_order": "ferromagnetic", "kind_of_order_is_decided_in_this_method": false}, "notes_on_the_results": {"notes": ["The plasma frequency is 5.27 eV along b, 3.95 at 28° from [101] and 3.30 at 23° from [10−1], with a root mean square of 4.25.", "The resistivity times λ is 5.98 × 10⁻¹⁶ Ω m² along b, 10.1 at 17° from [101] and 13.6 at 34° from [10−1], with a harmonic mean of 8.83.", "The mean plasma frequency is 2.78 eV for the majority spin and 3.22 eV for the minority spin, which add in squares. In these sums the two spins have 0.49 and 0.59 states per eV and atom, with root-mean-square velocities of 2.79 and 2.96 × 10⁵ m/s. With one relaxation time, the current's spin polarisation is 15%, in favour of the minority spin.", "The remaining notes are on the crystal's structure and ground state.", "The magnetic order is undecided, since the lowest states are too close to rank with confidence. DFT often gives a metal weak moments that the real one lacks, so this one's may not be real."]}, "run_times": {"this_property": ["r²SCAN single point with band energies, 34 runs (12 atoms, 576 k-points, spin-polarised): from 42 s (bands at 137 k-points) to 2.9 min (bands at 411 k-points) on 16 vCPUs, summing to 45 min.", "BoltzTraP2, band interpolation and Boltzmann transport, 4 runs (12 atoms): from 8 s (25 bands, 137 irreducible k-points) to 60 s (26 bands, 2,635 irreducible k-points) on 4 vCPUs (AMD EPYC), summing to 97 s.", "BoltzTraP2, band interpolation and Boltzmann transport (12 atoms, 26 bands, 7,408 irreducible k-points): 2.4 min on 32 vCPUs (AMD EPYC).", "Together these used 13 vCPU-hours."]}}